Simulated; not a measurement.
{"material": "amorphous SiO₂/largely crystalline HfO₂ with an oxide layer of 75% Nd and 25% Sr", "family": "dipole layers between amorphous silica and largely crystalline hafnia", "design": {"dopant": "Nd", "codopant": "Sr", "share": 25}, "added_cations_1e14_per_cm2": {"Nd": 5.44, "Sr": 1.81}, "method": "Learned potentials made this structure. NEP89 quenched the two films, and PET-MAD relaxed them, and then, with every mass set to 25 u, melted the middle of the stack at 5000 K, held it at 3200 K for 4.5 ps, cooled it to 1400 K in 9 ps and then to 100 K, and relaxed it. r²SCAN in our DFT code at 500 eV (PAW, Γ point, dipole correction) then relaxed it for up to 12 steps, towards 0.12 eV/Å. Atoms tagged 0 stayed where the potentials put them, and those tagged 2 moved as one body. The undoped stacks' and crystalline oxides' values were calculated beforehand in our DFT code, with the same PAW files. A threshold shift is the vacuum step of a blank, which is the same stack with a layer of HfO₂, less this stack's. The learned potential is poor for open 4f shells, so it melted La in place of Nd, and only the DFT relaxation tells the two apart. There Nd is trivalent, with its 4f electrons held in the core, so their levels are left out of the gap.", "check_against_measurements": "This method missed its check: for six elements, differences between mean shifts were 0.32 V off, where 0.25 was allowed and predicting no change gives 0.44. That supports a large change's direction, and not its size. The other quantities are unchecked. No measured shift was compared for Nd. Measured with Sr alone, in other stacks: the most negative of five caps of unknown dose (Kirsch et al., Applied Physics Letters, 2008), whose shifts were 0.25 to 0.6 V in size (Sivasubramani et al., VLSI Symposium 2007).", "limits": "There is no silicon channel, gate metal or fixed charge, and the layer was put at the interface by hand. The potentials have no explicit long-range electrostatics. PET-MAD's energies favour large dipoles more than r²SCAN's do, so it probably exaggerates differences between layers. The slab's free faces can set its gap. The melt's height is fixed by an assumed volume for each oxide, which the added thickness mostly repeats.", "note": "This is one small glass. Its step scatters from glass to glass by 0.6 to 1.2 V, depending on the layer, so only the mean of many is a prediction. A state's shares are as our DFT code divides it among the atoms, and another division would give other shares.", "caution": "Some of these results are doubtful; see the notes after them.", "zero_of_the_shifts": "The blank only adds HfO₂ to HfO₂, which should shift nothing, yet its vacuum step lies 0.26 ± 0.05 V from that of the stack with no layer, for an unknown cause. So the zero of these shifts is unsure by about that much, and those from the blank were mostly more negative than the measured ones.", "threshold_shift_of_all_cells_V": {"mean": -0.916, "standard_error": 0.079, "cells": 127, "mean_from_the_stack_with_no_layer": -0.652}, "r2SCAN": {"vacuum_step_hafnia_less_silica_eV": -0.466, "slab_gap_eV": 3.781, "highest_filled_state_shares": {"Si": 0.0, "O": 0.94, "Hf": 0.03, "Sr": 0.0, "Nd": 0.03}, "lowest_empty_state_shares": {"Si": 0.03, "O": 0.56, "Hf": 0.02, "Sr": 0.02, "Nd": 0.37}, "threshold_shift_V": -1.161, "largest_force_left_eV_per_angstrom": 0.077, "dopants": {"Nd": {"effective_coordination_number": 5.01, "oxygen_bond_angstrom": 2.362, "share_of_its_oxygens_on_Si": 0.62, "share_of_its_oxygens_on_Hf": 0.38}, "Sr": {"effective_coordination_number": 5.57, "oxygen_bond_angstrom": 2.547, "share_of_its_oxygens_on_Si": 0.4, "share_of_its_oxygens_on_Hf": 0.5}}, "Si_O_Si_bridges": 42, "oxygens_on_one_Si": 12, "O_O_bonds": 0}, "structure_from_the_learned_potentials": {"cell_angstrom": [10.5, 10.5, 29.0], "elements": "Si Si O O Si O O Si O Si Si Si O O O O Si Si O O O O Si O O O O O Si O Si O O O O O Si O Si O Si O O O O O O O O O Si O Si Si Si Si O Si O O O O O Si Si O O O O O O Si O O O O O O Hf O O O O O Hf O O Hf O Hf O O Hf O O O Hf Hf O Hf Hf O O Hf O O O O Hf Hf O Hf Hf Hf O O O O Hf O O O O O O O Hf O Hf Hf O O Hf O O O O Hf Hf Hf O Hf O O O O O Sr Nd Nd O O O O Nd O O O O Nd Nd Nd Sr", "tags": "1001111011100101110100101010010110101001110001111110100011100001001110101122122121122222211111211212222112122221212111122211111121222121212111221111111111111111111", "positions_angstrom": [[6.502, 2.773, 13.156], [10.06, 7.42, 6.161], [2.42, 7.739, 7.3], [3.565, 8.014, 9.639], [0.669, 0.753, 11.94], [0.885, 3.618, 9.382], [6.415, 3.611, 10.146], [6.4, 3.985, 6.708], [5.91, 10.153, 10.685], [1.396, 1.834, 14.762], [8.684, 2.098, 11.016], [7.18, 6.887, 5.855], [9.618, 8.591, 7.213], [7.545, 2.05, 12.141], [2.889, 2.609, 8.224], [0.507, 9.333, 9.345], [1.209, 4.51, 10.729], [7.698, 4.282, 9.48], [6.654, 5.325, 5.765], [10.345, 5.264, 11.333], [2.307, 5.9, 5.504], [6.117, 7.909, 5.124], [5.204, 4.284, 10.981], [0.992, 3.598, 6.698], [4.006, 4.095, 9.914], [8.722, 7.001, 5.295], [9.401, 7.708, 10.672], [6.251, 1.048, 8.271], [8.091, 9.01, 7.578], [5.46, 5.829, 11.226], [3.432, 8.661, 8.15], [1.717, 0.66, 10.65], [5.937, 7.984, 13.334], [0.709, 1.144, 8.145], [5.193, 3.424, 12.373], [4.889, 4.062, 7.277], [9.053, 6.204, 11.258], [2.571, 5.163, 7.978], [4.986, 8.916, 5.749], [1.43, 8.08, 11.4], [1.501, 0.091, 9.097], [10.243, 9.893, 11.875], [0.806, 8.001, 5.257], [0.138, 6.085, 6.922], [6.625, 2.439, 6.126], [4.324, 6.086, 14.277], [8.264, 0.934, 10.001], [7.401, 3.92, 13.855], [1.198, 0.742, 13.489], [8.029, 5.782, 10.019], [2.718, 7.286, 10.852], [2.778, 10.134, 8.142], [0.105, 8.743, 10.796], [1.266, 2.675, 8.033], [3.678, 4.028, 8.344], [6.469, 0.862, 6.647], [2.166, 5.848, 10.46], [4.363, 7.598, 13.577], [8.884, 3.381, 10.057], [7.447, 4.266, 7.907], [7.717, 10.283, 6.59], [4.834, 8.659, 7.356], [3.55, 8.438, 5.063], [6.875, 0.222, 9.568], [1.484, 5.181, 6.752], [7.299, 7.582, 7.34], [1.85, 3.769, 11.981], [7.612, 9.306, 9.067], [7.958, 2.643, 18.203], [5.354, 0.035, 5.722], [3.714, 7.505, 12.098], [2.321, 7.546, 5.685], [2.554, 9.77, 18.283], [2.602, 4.456, 20.134], [3.654, 4.485, 23.886], [6.099, 7.98, 23.934], [7.851, 0.974, 20.283], [6.419, 6.228, 22.122], [7.536, 0.98, 22.402], [10.458, 9.705, 18.004], [3.698, 6.225, 21.926], [5.76, 0.588, 16.846], [2.54, 8.043, 20.321], [8.953, 9.727, 21.925], [7.537, 4.479, 22.408], [8.907, 7.98, 23.883], [3.653, 0.981, 23.877], [2.288, 7.977, 22.404], [6.094, 0.975, 23.927], [1.433, 4.52, 18.329], [5.422, 2.803, 18.377], [10.348, 0.96, 19.842], [9.117, 9.728, 19.757], [7.86, 4.447, 20.199], [8.901, 0.982, 23.878], [2.734, 2.614, 18.201], [1.218, 8.001, 18.544], [10.201, 6.228, 23.511], [7.938, 6.2, 18.244], [2.288, 4.479, 22.408], [4.952, 9.726, 23.505], [6.418, 2.73, 22.12], [1.173, 9.728, 22.124], [6.59, 4.502, 18.473], [0.184, 2.819, 18.082], [6.098, 4.475, 23.937], [2.275, 4.846, 16.428], [8.946, 2.733, 21.926], [4.95, 6.226, 23.513], [2.284, 0.98, 22.406], [3.697, 2.736, 21.927], [9.276, 6.169, 19.8], [7.539, 7.977, 22.407], [3.958, 2.756, 19.813], [1.169, 6.227, 22.117], [10.278, 8.027, 19.996], [5.122, 4.515, 20.087], [7.778, 7.93, 20.237], [9.305, 2.765, 19.762], [8.905, 4.485, 23.883], [3.701, 9.725, 21.921], [1.168, 2.728, 22.116], [2.506, 1.031, 20.246], [5.031, 8.229, 19.481], [2.672, 6.405, 18.468], [0.176, 6.194, 18.257], [1.308, 1.042, 18.393], [6.307, 7.878, 16.346], [10.2, 9.727, 23.513], [4.05, 6.236, 19.867], [0.849, 7.976, 23.933], [0.844, 0.98, 23.935], [4.95, 2.728, 23.512], [0.283, 3.004, 14.696], [0.848, 4.476, 23.934], [10.404, 4.447, 20.004], [3.657, 7.979, 23.876], [3.747, 9.758, 19.867], [10.199, 2.728, 23.51], [6.7, 7.815, 18.336], [6.051, 1.73, 14.285], [6.601, 1.072, 18.564], [6.424, 9.726, 22.114], [8.947, 6.23, 21.925], [5.053, 0.82, 19.841], [8.19, 6.491, 12.565], [10.131, 1.949, 11.709], [8.57, 2.564, 15.704], [3.62, 7.009, 16.439], [6.427, 9.962, 15.027], [3.716, 8.605, 14.62], [1.262, 0.929, 16.129], [2.817, 2.55, 14.572], [5.321, 6.145, 18.209], [0.109, 9.488, 15.543], [1.45, 7.903, 16.504], [8.653, 0.008, 15.319], [7.618, 9.706, 18.336], [6.566, 4.417, 16.424], [1.983, 4.614, 14.079], [6.854, 5.945, 14.647], [6.401, 7.836, 11.001], [4.6, 2.683, 16.126]]}, "structure_after_r2SCAN": {"cell_angstrom": [10.5, 10.5, 29.0], "elements": "Si Si O O Si O O Si O Si Si Si O O O O Si Si O O O O Si O O O O O Si O Si O O O O O Si O Si O Si O O O O O O O O O Si O Si Si Si Si O Si O O O O O Si Si O O O O O O Si O O O O O O Hf O O O O O Hf O O Hf O Hf O O Hf O O O Hf Hf O Hf Hf O O Hf O O O O Hf Hf O Hf Hf Hf O O O O Hf O O O O O O O Hf O Hf Hf O O Hf O O O O Hf Hf Hf O Hf O O O O O Sr Nd Nd O O O O Nd O O O O Nd Nd Nd Sr", "tags": "1001111011100101110100101010010110101001110001111110100011100001001110101122122121122222211111211212222112122221212111122211111121222121212111221111111111111111111", "positions_angstrom": [[6.532, 2.915, 13.092], [10.06, 7.42, 6.161], [2.42, 7.739, 7.3], [3.557, 8.034, 9.638], [0.657, 0.789, 11.89], [0.868, 3.643, 9.348], [6.404, 3.692, 10.141], [6.4, 3.985, 6.708], [5.92, 10.124, 10.677], [1.438, 1.975, 14.624], [8.666, 2.119, 10.976], [7.18, 6.887, 5.855], [9.618, 8.591, 7.213], [7.489, 2.107, 12.053], [2.889, 2.609, 8.224], [0.517, 9.343, 9.308], [1.218, 4.527, 10.695], [7.7, 4.318, 9.474], [6.654, 5.325, 5.765], [10.36, 5.294, 11.298], [2.307, 5.9, 5.504], [6.117, 7.909, 5.124], [5.195, 4.398, 10.946], [0.992, 3.598, 6.698], [3.996, 4.109, 9.905], [8.722, 7.001, 5.295], [9.391, 7.744, 10.602], [6.251, 1.048, 8.271], [8.091, 9.01, 7.578], [5.411, 5.962, 11.087], [3.432, 8.661, 8.15], [1.724, 0.679, 10.625], [6.013, 8.117, 13.178], [0.709, 1.144, 8.145], [5.193, 3.594, 12.37], [4.889, 4.062, 7.277], [9.086, 6.242, 11.225], [2.571, 5.163, 7.978], [4.986, 8.916, 5.749], [1.402, 8.084, 11.374], [1.511, 0.1, 9.086], [10.236, 9.925, 11.827], [0.806, 8.001, 5.257], [0.138, 6.085, 6.922], [6.625, 2.439, 6.126], [4.441, 6.235, 14.229], [8.268, 0.936, 9.971], [7.477, 4.066, 13.692], [1.192, 0.807, 13.432], [8.04, 5.818, 10.005], [2.716, 7.306, 10.846], [2.778, 10.134, 8.142], [0.102, 8.773, 10.756], [1.266, 2.675, 8.033], [3.678, 4.028, 8.344], [6.469, 0.862, 6.647], [2.175, 5.868, 10.438], [4.454, 7.743, 13.502], [8.877, 3.398, 10.017], [7.447, 4.266, 7.907], [7.717, 10.283, 6.59], [4.834, 8.659, 7.356], [3.55, 8.438, 5.063], [6.871, 0.224, 9.57], [1.484, 5.181, 6.752], [7.299, 7.582, 7.34], [1.865, 3.749, 11.902], [7.609, 9.306, 9.061], [7.998, 2.783, 17.987], [5.354, 0.035, 5.722], [3.64, 7.529, 12.133], [2.321, 7.546, 5.685], [2.587, 9.943, 18.074], [2.646, 4.629, 19.929], [3.705, 4.661, 23.674], [6.151, 8.155, 23.722], [7.897, 1.144, 20.076], [6.47, 6.403, 21.91], [7.587, 1.155, 22.19], [10.492, 9.875, 17.805], [3.75, 6.4, 21.714], [5.714, 0.655, 16.73], [2.585, 8.225, 20.107], [9.004, 9.903, 21.713], [7.588, 4.654, 22.196], [8.958, 8.155, 23.671], [3.704, 1.156, 23.665], [2.339, 8.152, 22.192], [6.146, 1.15, 23.715], [1.473, 4.691, 18.149], [5.478, 2.961, 18.207], [10.391, 1.126, 19.648], [9.161, 9.896, 19.554], [7.907, 4.607, 19.984], [8.952, 1.157, 23.666], [2.785, 2.785, 18.001], [1.257, 8.165, 18.332], [10.252, 6.403, 23.299], [7.973, 6.361, 18.043], [2.339, 4.654, 22.196], [5.004, 9.901, 23.293], [6.469, 2.905, 21.908], [1.224, 9.904, 21.912], [6.623, 4.672, 18.28], [0.229, 2.991, 17.893], [6.149, 4.65, 23.725], [2.39, 5.033, 16.242], [8.998, 2.908, 21.714], [5.001, 6.402, 23.301], [2.336, 1.155, 22.194], [3.749, 2.911, 21.715], [9.319, 6.337, 19.59], [7.59, 8.153, 22.195], [4.006, 2.927, 19.618], [1.22, 6.402, 21.904], [10.322, 8.192, 19.782], [5.163, 4.708, 19.873], [7.82, 8.091, 20.023], [9.342, 2.931, 19.551], [8.956, 4.661, 23.671], [3.752, 9.901, 21.709], [1.219, 2.904, 21.904], [2.552, 1.206, 20.037], [5.068, 8.41, 19.247], [2.69, 6.578, 18.286], [0.208, 6.354, 18.035], [1.359, 1.219, 18.225], [6.46, 8.006, 16.123], [10.251, 9.902, 23.301], [4.088, 6.426, 19.66], [0.901, 8.151, 23.721], [0.895, 1.155, 23.723], [5.001, 2.903, 23.3], [0.377, 3.184, 14.549], [0.899, 4.651, 23.722], [10.452, 4.62, 19.8], [3.708, 8.154, 23.664], [3.791, 9.932, 19.656], [10.25, 2.904, 23.298], [6.754, 7.983, 18.137], [6.103, 1.876, 14.23], [6.631, 1.222, 18.387], [6.475, 9.902, 21.902], [8.998, 6.405, 21.713], [5.096, 0.991, 19.67], [8.236, 6.591, 12.526], [10.106, 1.972, 11.674], [8.614, 2.691, 15.526], [3.656, 7.146, 16.294], [6.434, 10.083, 14.901], [3.912, 8.795, 14.562], [1.288, 1.107, 15.999], [2.885, 2.626, 14.406], [5.344, 6.328, 17.977], [0.146, 9.71, 15.448], [1.493, 8.052, 16.284], [8.618, 0.111, 15.132], [7.663, 9.866, 18.144], [6.592, 4.553, 16.243], [2.144, 4.686, 13.957], [6.876, 6.08, 14.561], [6.564, 7.862, 10.954], [4.618, 2.776, 16.007]]}, "notes_on_the_results": {"known_limit": "Where our DFT code holds a lanthanide's 4f shell in the core, it uses pslibrary's PAW files with an added f projector. That projector was set by agreement with VASP, so a repeat in VASP isn't wholly independent. "}, "run_times": ["melt and quench of 2 cells with the learned potential PET-MAD, 64 runs (163 atoms): 2,033 to 6,012 s each on 4 vCPUs (AMD EPYC, Intel Xeon).", "r²SCAN relaxation in our DFT code, 127 runs (163 atoms): 137 to 803 s each on 16 vCPUs (AMD EPYC, Intel Xeon).", "HSE06 single point in our DFT code, 4 runs (163 atoms): 498 to 912 s each on 16 vCPUs (AMD EPYC, Intel Xeon)."]}